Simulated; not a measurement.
{"formula": "SrPuO2(SeO3)2", "space_group": "P-1", "property": "magnetic ordering temperature, exchange couplings and magnons", "method": {"name": "r²SCAN+U (U = 1 eV on Pu) fit to collinear orders' energies, with a classical Monte Carlo", "program": "The DFT code and UppASD 6.0.2", "known_error": "Our tests had too few crystals with such spins to give its error."}, "notes": ["These values belong to the calculated collinear order, which may well not be the real one, and another order would have others.", "The couplings are from the energies of collinear orders, with the relaxed crystal held. 17 runs were made, in cells of up to 48 atoms. The k-meshes have 12 to 24 points.", "The Curie–Weiss temperature is much rougher than an ordering temperature, and can have the wrong sign where couplings compete.", "With the same couplings, quantum spins S would have mean-field and Curie–Weiss temperatures (S + 1)/S times as large as these classical ones.", "With a U the couplings and magnons may still be too strong. Classical spins order too low, which can hide that in the temperature.", "The remaining notes are on the crystal's structure and ground state.", "r²SCAN+U can choose the wrong magnetic order, or give one to a crystal that really has none."], "caution": "Some of these results are doubtful; see the notes after them.", "values": {"curie_temperature_K": null}, "structure": {"cell": {"a": 5.799, "b": 6.77, "c": 11.32, "alpha": 105.06, "beta": 94.89, "gamma": 108.79}, "sites": [["Sr", "2i", 0.1649, 0.2543, 0.4451], ["Pu", "2i", 0.334, 0.7419, 0.835], ["Se", "2i", 0.2032, 0.1963, 0.8777], ["Se", "2i", 0.2235, 0.6916, 0.3436], ["O", "2i", 0.0558, 0.5144, 0.6526], ["O", "2i", 0.0784, 0.6704, 0.9064], ["O", "2i", 0.1646, 0.9783, 0.7516], ["O", "2i", 0.1855, 0.9, 0.4475], ["O", "2i", 0.3816, 0.4133, 0.8386], ["O", "2i", 0.4105, 0.1868, 0.2394], ["O", "2i", 0.419, 0.6191, 0.4253], ["O", "2i", 0.4135, 0.1358, 0.9657]], "relaxed_in": "r²SCAN+U (U = 1 eV on Pu)", "starting_structure": "a guess, made by putting other elements into another crystal's structure, and relaxing or resizing it with learned potentials"}, "ground_state": {"method": "r²SCAN+U", "program": "dft", "energy_above_hull_meV_per_atom": 69, "magnetic_order": "ferromagnetic", "kind_of_order_is_decided_in_this_method": false}, "notes_on_the_results": {"notes": ["Because of the f moments of Pu, none of the figures below is given as a value.", "They are fitted to E = −Σ J e·e over pairs of unit vectors, so a positive J favours parallel spins. There are 8 couplings, out to 7.6 Å, which take in those of longer bonds. The fit has no separate term for one bond within that reach, at 7.53 Å, so its coupling is either missing or taken in by others. The fit misses the energies by 0.00 meV per spin, where those energies span 0.29 meV per spin. The spins are Pu 2.0 μB, by the orders' net moments. Spin–orbit coupling is left out, and the functional describes the f moments of Pu badly, so what follows may be far from the truth.", "The chief couplings in meV, each with the first atom's number of such neighbours: Pu–Pu +0.09 (1 at 4.19 Å), +0.01 (2 at 5.80 Å), +0.15 (1 at 6.13 Å), +0.01 (1 at 6.35 Å), +0.04 (1 at 6.75 Å), +0.02 (2 at 6.77 Å), 0.00 (2 at 7.36 Å), 0.00 (1 at 7.56 Å).", "All of one atom's couplings add up to: Pu +0.36 meV.", "Cooled in UppASD, the model ends in another collinear order, under 0.01 meV per spin below this order. That gain is 1.4% of the cooled state's energy. In that state the Pu–Pu pairs at 7.56 Å that are parallel in this order have a mean cosine of −1.00.", "In a classical Monte Carlo (UppASD) the cooled state orders at 0.66 K, against 1.4 K in mean field. That state isn't the collinear order that was calculated. In one direction its order has next to no stiffness, since its layers or chains are hardly coupled or since couplings cancel, and a lone layer or chain of such spins never quite orders. So the Monte Carlo's figure is only an estimate: the temperature at which the order spreads across the finite sample that was simulated, or across one of its layers. Whether and where the real crystal orders would depend on its anisotropy and on quantum fluctuations, which are left out. The Curie–Weiss temperature is +1.4 K for these classical spins.", "The remaining notes are on the crystal's structure and ground state.", "The ground state's moments on plutonium are the spins alone, without the orbital moments that spin–orbit coupling brings. The real moments on plutonium, and their order, may be quite different, or they may vanish.", "The magnetic order is undecided, since the lowest states are too close to rank with confidence."]}, "run_times": {"this_property": ["r²SCAN+U single point, 17 runs (spin-polarised): from 41 s to 3.5 min (both of those: 48 atoms, 12 k-points) on 16 vCPUs, summing to 33 min.", "UppASD, classical Heisenberg Monte Carlo temperature scan with the model's ground state (2 spins and 11 couplings per cell, supercells of some thousands of spins): 36 s on 16 vCPUs (Intel Xeon).", "Together these used 9.0 vCPU-hours."]}}